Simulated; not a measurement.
{"formula": "Cu6VWSe8", "space_group": "F-43m", "property": "magnetic ground state among collinear orders", "method": {"name": "r²SCAN", "program": "dft", "known_error": "On insulators without a U in our tests, it told rightly whether a magnet has a net moment or is an antiferromagnet in 124 of 135, missed measured ordered moments by 0.4 μB on average, and gave an order to 9 of 22 that really have none. Its competing phases and elements may have used any of our builds. Put on one zero, their energies agreed within 0.13 meV per atom in nine of ten, but about one magnetic run in fifty ended in another state."}, "notes": ["The moments are spins alone, and a site's is that within a sphere whose radius is about 0.4 of its atom's shortest bond.", "The values with spin–orbit coupling rest on a further run, with no atom moved and the spins started along c. All the others leave it out."], "caution": "Some of these results are doubtful; see the notes after them.", "values": {"magnetic_order": "ferromagnetic", "kind_of_order_is_decided_in_this_method": false, "net_moment_μB_per_formula_unit": 1.0, "magnetisation_T": 0.033, "site_moments_μB": {"V": 0.96, "W": 0.03}, "with_spin_orbit": {"sizes_of_spin_moments_μB": {"V": 0.96}, "net_spin_moment_μB_per_formula_unit": 0.99}, "without_it_on_the_same_k_points": {"sizes_of_spin_moments_μB": {"V": 0.96}, "net_spin_moment_μB_per_formula_unit": 1.0}, "list_of_orders_from_another_structure_or_filling": [{"order": "spins opposed in 2/3 of the V–V pairs at 7.93 Å", "energy_meV_per_magnetic_atom": -21}, {"order": "parallel spins", "energy_meV_per_magnetic_atom": 0}, {"order": "spins opposed in half of the V–V pairs at 7.93 Å", "energy_meV_per_magnetic_atom": 17.2}, {"order": "no moments", "energy_meV_per_magnetic_atom": 165}]}, "structure": {"cell": {"a": 11.235}, "sites": [["Cu", "24f", 0.2509, 0, 0], ["V", "4a", 0, 0, 0], ["W", "4b", 0.5, 0.5, 0.5], ["Se", "16e", 0.1226, 0.1226, 0.1226], ["Se", "16e", 0.623, 0.623, 0.623]], "relaxed_in": "r²SCAN", "starting_structure": "a calculated one, made by putting other elements into a structure from the Materials Project or the Crystallography Open Database and relaxing it with the learned potential PET-OMat"}, "ground_state": {"method": "r²SCAN", "program": "dft", "energy_above_hull_meV_per_atom": 25}, "notes_on_the_results": {"notes": ["Opposed spins lay about as low or lower in the rougher runs, and that order may not have been relaxed in the structure by which parallel spins then gained, so the kind of order isn't decided.", "By their coarse meshes of k-points, the list's energies can be several meV off.", "This is the lowest state found from eight collinear starts. The list's distances and energies, per V, are from rougher runs with fewer k-points, on the structure to which parallel spins first relaxed. With the two compared states relaxed and with the full k-points, the best other state lies 6.1 meV per V higher.", "Parallel spins gain 37 meV per V on leaving the crystal's symmetry, under which the electrons share a degenerate level's orbitals equally. That comes from filling some of those orbitals rather than others, together with the distortion, and mostly from the filling if the atoms hardly move.", "A distortion to a lower symmetry strains the crystal by up to 0.9% and shifts atoms by up to 0.03 Å, which is averaged out in the structure that is given.", "The list is from before parallel spins gained 37 meV per V, so its differences hold much of that gain, and aren't couplings of the spins.", "The ground state's band edges weren't searched for again with spin–orbit coupling, so its gap with that may be too wide.", "Calculated moments can open a gap as narrow as this crystal's in one that is really a metal, as r²SCAN's do in TaSe₂, though a real gap may also be wider."]}}